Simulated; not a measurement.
{"formula": "CaSnGeO5", "space_group": "C2/c", "property": "band gap under pressure", "method": {"name": "r²SCAN, from cells of slightly less and more volume with the shape and atoms relaxed, at 0 K", "program": "dft", "known_error": "In our tests of r²SCAN on nine mostly stiff crystals without moments, the gap's dE/d ln V was on average 1.0 eV from the measured one and its dE/dP 7 meV per GPa, though a soft crystal's error per GPa can be many times that."}, "notes": ["The slopes leave out spin–orbit coupling, which can change them.", "The remaining notes are on the crystal's structure and ground state.", "The gap in r²SCAN is typically 20 to 30% too narrow, by our tests."], "caution": "Some of these results are doubtful; see the notes after them.", "values": {"gap_slope_with_pressure_meV_per_GPa": 62.8, "gap_slope_with_log_volume_eV": -6.87, "least_direct_gap_slope_with_log_volume_eV": -6.87, "hydrostatic_bulk_modulus_GPa": 109}, "structure": {"cell": {"a": 6.788, "b": 9.097, "c": 7.264, "beta": 113.49}, "sites": [["Ca", "4e", 0, 0.3324, 0.25], ["Sn", "4a", 0, 0, 0], ["Ge", "4e", 0, 0.6807, 0.25], ["O", "4e", 0, 0.085, 0.25], ["O", "8f", 0.1132, 0.2098, 0.6179], ["O", "8f", 0.1796, 0.4417, 0.9232]], "relaxed_in": "r²SCAN", "starting_structure": "a calculated one from the Alexandria database"}, "ground_state": {"method": "r²SCAN", "program": "dft", "energy_above_hull_meV_per_atom": 0, "band_gap_eV": 3.43, "band_gap_with_spin_orbit_eV": 3.44, "magnetic_order": "none"}, "notes_on_the_results": {"notes": ["With 2% less and more volume (steps of 0.02 in ln V), and the shape and atoms relaxed, the pressure changes by +2.29 and −2.08 GPa, which is a bulk modulus of 109 GPa. Each 1% of volume changes a by 0.54%, b by 0.16% and c by 0.42%, and the angles too.", "The r²SCAN gap changes by +137 meV when squeezed and by −138 meV when stretched, so dE/d ln V is −6.87 eV and dE/dP is 62.8 meV per GPa.", "The gap stays direct, so the least direct gap has nearly the same slope.", "In this method a strain lowers the structure's energy, so it is mechanically unstable, and these results are for it with its symmetry kept."]}, "run_times": {"this_property": ["r²SCAN relaxation in a fixed cell, 7 runs (16 atoms, 192 k-points): from 11 s (1 step) to 23 s (5 steps) on 16 vCPUs (AMD EPYC), summing to 2.1 min.", "r²SCAN single point with band energies, 3 runs (16 atoms, 48 k-points, bands at 58 k-points): 9 to 10 s each on 16 vCPUs (AMD EPYC), summing to 29 s.", "Together these used 42 vCPU-minutes."]}}